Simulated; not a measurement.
{"formula": "Sr5As4", "space_group": "Cmce", "property": "Seebeck coefficient against doping and temperature", "of": {"carriers": "electrons"}, "method": {"name": "Boltzmann equation at a constant relaxation time, on HSE06's bands with spin–orbit coupling, as our own script fitted them to its levels and r²SCAN's", "program": "The DFT code and BoltzTraP2 26.3.1", "known_error": "In our tests on 16 doped crystals with gaps under 1 eV in r²SCAN, it missed 66 measured coefficients by 20 μV/K in the median, and nine in ten by under 70. Our checks add no k-points between the lines that a note describes, so a value can occasionally be off by several times what they show, above all where many bands cross near an edge, as in a supercell."}, "notes": ["Each mass is that of one parabolic band with as many electrons and the same conductivity or Seebeck coefficient. Those are of the electrons alone, and count the undoped crystal's own among them.", "While one sign of carrier conducts, the coefficient depends on how the relaxation time changes with energy, and not on its length. The second set of values has scattering in proportion to the density of states, which in doped crystals missed measurements by more, nearly always falling short, and sometimes had the wrong sign.", "The highest power factor is sought among the dopings of 10¹⁷ to 10²¹ per cm³ that give the coefficient the carriers' own sign, and leave the Fermi level within 0.5 eV of the gap.", "Doping only moves the Fermi level in the static crystal's bands, which is crude at 10²¹ per cm³. Phonon drag and polarons are left out, and whether the crystal can be so doped or so heated isn't calculated."], "caution": "Some of these results are doubtful; see the notes after them.", "structure": {"cell": {"a": 16.074, "b": 8.116, "c": 8.156}, "sites": [["Sr", "4a", 0, 0, 0], ["Sr", "16g", 0.1468, 0.1683, 0.3367], ["As", "8d", 0.1968, 0, 0], ["As", "8f", 0, 0.1105, 0.6103]], "relaxed_in": "r²SCAN+rVV10", "starting_structure": "a calculated one from the Open Quantum Materials Database"}, "values": {"net_doping_per_cm3": [1e+18, 1e+19, 1e+20, 1e+21], "seebeck_coefficient_microvolt_per_K": {"300 K": [-648, -451, -261, -100], "600 K": [-731, -533, -336, -143], "900 K": [-468, -557, -364, -165]}, "seebeck_coefficient_with_scattering_by_density_of_states_microvolt_per_K": {"300 K": [-564, -368, -186, -92], "600 K": [-699, -502, -310, -150], "900 K": [null, -546, -370, -189]}, "seebeck_coefficient_by_axis_microvolt_per_K": {"a": {"300 K": [null, null, null, null], "600 K": [null, null, null, null], "900 K": [null, null, null, null]}, "b": {"300 K": [null, null, null, -109], "600 K": [-743, -545, -348, -152], "900 K": [-516, -567, -373, -171]}, "c": {"300 K": [-646, -448, -260, -100], "600 K": [-730, -532, -335, -142], "900 K": [-425, -554, -363, -162]}}, "conductivity_over_relaxation_time_1e18_per_ohm_m_s": {"300 K": [0.033, 0.33, 3.2, 27], "600 K": [0.027, 0.27, 2.7, 25], "900 K": [0.038, 0.25, 2.4, 23]}, "conductivity_over_relaxation_time_by_axis_1e18_per_ohm_m_s": {"a": {"300 K": [null, null, null, null], "600 K": [null, null, null, null], "900 K": [null, null, null, null]}, "b": {"300 K": [null, null, null, 34], "600 K": [0.034, 0.34, 3.4, 33], "900 K": [0.048, 0.32, 3.2, 31]}, "c": {"300 K": [0.053, 0.53, 5.1, 43], "600 K": [0.044, 0.44, 4.3, 39], "900 K": [0.062, 0.39, 3.9, 36]}}, "undoped_seebeck_coefficient_microvolt_per_K": {"600 K": null, "900 K": null}, "undoped_seebeck_coefficient_with_scattering_by_density_of_states_microvolt_per_K": {"600 K": 607, "900 K": 383}, "undoped_seebeck_coefficient_by_axis_microvolt_per_K": {"a": {"600 K": null, "900 K": null}, "b": {"600 K": null, "900 K": null}, "c": {"600 K": null, "900 K": null}}, "undoped_conductivity_over_relaxation_time_1e18_per_ohm_m_s": {"600 K": 0.00067, "900 K": 0.029}, "undoped_conductivity_over_relaxation_time_by_axis_1e18_per_ohm_m_s": {"a": {"600 K": null, "900 K": null}, "b": {"600 K": 0.00078, "900 K": 0.035}, "c": {"600 K": 0.0012, "900 K": 0.051}}, "undoped_carriers_of_each_sign_per_cm3": {"600 K": 1.1e+16, "900 K": 5.7e+17}, "fermi_level_above_the_conduction_band_bottom_eV": {"300 K": [-0.12, -0.06, 0.0, 0.09], "600 K": [-0.31, -0.19, -0.07, 0.07], "900 K": [-0.5, -0.34, -0.16, 0.05]}, "conductivity_mass_in_electron_masses": {"300 K": [0.86, 0.86, 0.88, 1.1], "600 K": [1.0, 1.0, 1.0, 1.1], "900 K": [1.2, 1.2, 1.2, 1.2]}, "seebeck_mass_in_electron_masses": {"300 K": [3.3, 3.3, 3.4, 3.6], "600 K": [3.2, 3.2, 3.1, 2.9], "900 K": [2.7, 2.7, 2.6, 2.3]}, "highest_power_factor_over_relaxation_time_1e10_W_per_m_K2_s": {"300 K": 30, "600 K": 53, "900 K": 62}, "doping_at_that_power_factor_per_cm3": {"300 K": 5e+20, "600 K": 7e+20, "900 K": 8e+20}, "seebeck_coefficient_at_that_power_factor_microvolt_per_K": {"300 K": -145, "600 K": -175, "900 K": -185}, "gap_of_these_bands_eV": 1.03}, "ground_state": {"method": "r²SCAN+rVV10", "program": "dft", "energy_above_hull_meV_per_atom": 0, "magnetic_order": "none"}, "notes_on_the_results": {"notes": ["The bands are r²SCAN's, corrected by a fit to HSE06's own levels at 34 k-points. Near the edges the fit misses a point that is left out of it by about 3 meV, on average.", "The bands have a gap of 1.03 eV, against a gap of 0.69 eV in r²SCAN with spin–orbit coupling.", "Within 0.3 eV of their bottom, the conduction bands have minima at a point near k = (0, 0, 0.44) (2 valleys), at a point near k = (0, 0.47, 0) (2 valleys, 0.01 eV higher) and at the zone-boundary point k = (0, 0, 0.5) (one valley, 0.02 eV higher). Here k is in the reciprocal axes of the conventional cell. Valleys with a barrier of under 15 meV between them count as one. Where two bands cross, the interpolation can make the crossing look like a valley.", "The sums count the calculated bands' states within 1.2 eV of the band edges, with BoltzTraP2's limit on the Fermi function's argument (fd._FD_XMAX) set to 60. For the second set, our script finds the mean squared velocity at each energy in bins of 0.005 meV, on up to eight randomly shifted k-meshes.", "BoltzTraP2 interpolated the bands from 842 k-points that symmetry leaves distinct, and misses further points near the edges by about 1 meV. The crystal's lattice planes lie up to 8.2 Å apart, so each k-point near a band edge was put on a line of 12 across the zone, at right angles to those planes. As a check, the sums were repeated with lines of half as many, and with a Fourier series that is smoother from one line to the next, each time with other random shifts. That changes the given tables of Seebeck coefficients and conductivities by 5% or less, with a coefficient's size taken as at least 86 μV/K and at most 500. Any that it changes by over 5%, or doesn't give, is null, as is an axis's coefficient wherever its conductivity is. So is any mass or power factor that rests on one, or itself changes by over 10%, or whose best doping isn't settled.", "The undoped crystal's own electrons and holes change the coefficient by 10 μV/K or more up to 10¹⁸ per cm³ at 900 K, and the second set's often at heavier doping and lower temperature too. Those values hang on the gap, and on giving electrons and holes the same relaxation time.", "The undoped values hang on the gap, and the coefficient above all on the assumption that electrons and holes have the same relaxation time. At 600 K they hold only for a perfect crystal, since a real one's defects can outnumber so few carriers. At 300 K so few carriers cross the gap that they aren't given.", "The values without an axis are for grains of all orientations side by side. It can conduct under 5% as well along a as it does at best, so the coefficient there is of little use, and a few carriers of the other sign can set it.", "The remaining notes are on the crystal's structure and ground state.", "At its size, the gap in r²SCAN+rVV10 is typically 20 to 40% too narrow, by our tests, and can be under half the real one."]}, "run_times": {"this_property": ["r²SCAN single point, 2 runs (18 atoms): 18 s (3×3×3 k-mesh) and 41 s (90 k-points) on 4 vCPUs (AMD EPYC).", "r²SCAN single point with band energies, 5 runs (18 atoms, 48 k-points): from 9 s (bands at 13 k-points) to 22 s (bands at 63 k-points) on 16 vCPUs (AMD EPYC), summing to 66 s.", "r²SCAN+SOC single point with band energies, 12 runs (18 atoms, 36 k-points): from 25 s (bands at 4 k-points) to 2.2 min (bands at 63 k-points) on 16 vCPUs, summing to 15 min.", "Gaussian-process model of a hybrid's correction to the bands, 3 runs: 2 to 3 s each on 4 vCPUs (AMD EPYC), summing to 8 s.", "HSE06+SOC single point with band energies, 3 runs (18 atoms, 6 k-points, light settings): from 2.5 min (bands at 9 k-points) to 3.2 min (bands at 12 k-points) on 32 vCPUs (Intel Xeon), summing to 8.8 min.", "r²SCAN+SOC single point with band energies, 7 runs (18 atoms, 36 k-points): from 99 s (bands at 66 k-points) to 7.5 min (bands at 65 k-points) on 16 vCPUs (Intel Xeon), summing to 22 min.", "BoltzTraP2, band interpolation and Boltzmann transport, 3 runs (18 atoms, 12 bands): from 21 s to 33 s (both of those: 842 irreducible k-points) on 4 vCPUs (AMD EPYC), summing to 86 s.", "BoltzTraP2, band interpolation and search for valleys (18 atoms, 12 bands, 390 irreducible k-points): 13 s on 4 vCPUs (AMD EPYC).", "Together these used 15 vCPU-hours."]}}